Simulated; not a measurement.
{"formula": "CaRuPF", "space_group": "P4/nmm", "property": "orbital make-up of the electronic states", "method": {"name": "r²SCAN, with Löwdin's projections of the states", "program": "our DFT code", "known_error": "In our tests on 61 crystals, our DFT code and VASP agreed within 0.05 eV on a centre and 1 point on a share nine times in ten, but another choice of orbitals often changes a share by 10 to 60% of itself, and typically moves a centre by 0.1 eV, or by 0.3 for an early metal's d and 0.7 for a metal's p."}, "notes": ["Our DFT code projects the states on free atoms' orbitals, made orthogonal by Löwdin's method, and our own script averages over energy, so counts and shares are approximate.", "A shell's centre is the mean energy of the middle 80% of its filled states, over all its element's atoms, and its marks are the means around their 10% and 90% points. Its count includes its share of the bonds, so a formally empty shell has one too.", "What a shell has below the lowest energy that is counted, as in the 2s bands of N, O and F, is left out, so its count can be short.", "Energies are from the Fermi level, and states are counted down to −12 eV. A shell may have gaps between its marks, so its centre is a mean and needn't be a level. Weight in a distant band can pull a mark far out, and the centre too.", "Densities of states are of both spins, and are converged to about 5%, except beside narrow peaks and in dips. Those at the Fermi level are averaged over about 0.1 eV, so beside a steep edge they take in its tail.", "The rest of the states lies in shells that aren't named, such as most elements' outer s, or in no orbital, as between the atoms. Most metals' empty p shells aren't projected on, so their neighbours' counts and shares take in part of that weight.", "The empty d shell of Ca is projected on for the shares, and not for the counts.", "The d shell of Ca is wide enough to take in part of the neighbours' states, so its weight at the Fermi level can be too high."], "values": {"filled_shells": {"Ru 4d": {"electrons_per_atom": 7.6, "centre_eV": -2.76, "lower_mark_eV": -5.9, "upper_mark_eV": -0.7}, "P 3p": {"electrons_per_atom": 3.7, "centre_eV": -4.12, "lower_mark_eV": -5.9, "upper_mark_eV": -1.2}, "F 2p": {"electrons_per_atom": 5.8, "centre_eV": -6.85, "lower_mark_eV": -7.5, "upper_mark_eV": -6.1}}, "states_at_the_fermi_level_per_eV_per_atom": 0.27, "mean_states_per_eV_per_atom_in_ranges_from_the_fermi_level": {"−1.5 to 0 eV": 0.54, "−0.3 to 0 eV": 0.38, "0 to 0.3 eV": 0.17, "0 to 1.5 eV": 0.15}, "shares_at_the_fermi_level_percent": {"Ru 4d": 56, "P 3p": 23, "Ca 3d": 9, "F 2p": 1, "the rest": 11}, "states_at_the_fermi_level_per_eV_per_atom_of_its_element": {"Ca 3d": 0.098, "Ru 4d": 0.6, "P 3p": 0.24, "F 2p": 0.008}}, "structure": {"origin_choice": 2, "cell": {"a": 3.973, "c": 8.011}, "sites": [["Ca", "2c", 0.25, 0.25, 0.3446], ["Ru", "2a", 0.75, 0.25, 0], ["P", "2c", 0.25, 0.25, 0.8515], ["F", "2b", 0.75, 0.25, 0.5]], "relaxed_in": "r²SCAN", "starting_structure": "a calculated one, made by putting other elements into a structure from the Materials Project or the Crystallography Open Database and relaxing it with the learned potential PET-OMat"}, "ground_state": {"method": "r²SCAN", "program": "our DFT code", "energy_above_hull_meV_per_atom": 0, "magnetic_order": "none"}, "notes_on_the_results": {"notes": ["Within 1.5 eV of the Fermi level the density of states, per eV and atom and averaged over about 0.1 eV, is highest (0.82) at −1.10 eV. It stays above half of that from −1.83 to −0.58 eV, which reaches beyond those 1.5 eV. Within 1.5 eV of the Fermi level it is lowest (0.11) at +0.50 eV."]}, "run_times": {"this_property": ["Our DFT code, r²SCAN single point with density of states, 2 runs (8 atoms, 405 k-points, 2,312-point k-mesh for the density of states): 9 to 10 s each on 16 vCPUs (AMD EPYC).", "Of these, the runs added for the analysis of the shells (methods run: r²SCAN) used 2.7 vCPU-minutes.", "Of these, the runs added for the analysis of the Fermi level (methods run: r²SCAN) used 2.4 vCPU-minutes.", "A calculation may also rest on runs that weren't added for it."]}}